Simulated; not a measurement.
{"formula": "TaMnAl", "space_group": "R-3m", "property": "plasma frequency and Fermi velocity", "method": {"name": "r²SCAN", "program": "The DFT code and BoltzTraP2 26.3.1", "known_error": "In our tests on 28 metals, its plasma frequencies missed the measured ones by 13% in the median and were mostly too high, most of all in the magnets Fe and FeSn, at 1.7 and 2.6 times the measured."}, "notes": ["BoltzTraP2 interpolated the bands from 1587 irreducible k-points. The sums over the Fermi surface are at 300 K, without spin–orbit coupling, averaged over magnetic domains. The plasma frequency is Drude's, unscreened. All electrons are taken to have one mean free path λ, which isn't calculated. Correlations that make electrons heavier are left out.", "These are the figures of the magnetic order that is given, and can change much with that order.", "The remaining notes are on the crystal's structure and ground state.", "r²SCAN can give a metal moments that are too large, or that the real one lacks, and can choose the wrong order."], "caution": "The crystal's structure or ground state is in some doubt; see the notes after the results.", "structure": {"cell": {"a": 5.007, "c": 36.911}, "sites": [["Ta", "6c", 0, 0, 0.2369], ["Ta", "6c", 0, 0, 0.3183], ["Ta", "6c", 0, 0, 0.4574], ["Mn", "18h", 0.1602, 0.8398, 0.612], ["Al", "3a", 0, 0, 0], ["Al", "6c", 0, 0, 0.1079], ["Al", "9d", 0.5, 0, 0.5]], "relaxed_in": "r²SCAN", "starting_structure": "a calculated one from the Alexandria database"}, "values": {"plasma_frequency_eV": 1.67, "rms_fermi_velocity_1e5_m_per_s": 1.71, "resistivity_times_mean_free_path_1e-16_ohm_m2": 31.9, "lowest_plasma_frequency_eV": 1.61, "highest_plasma_frequency_eV": 1.71, "resistivity_times_mean_free_path_along_best_axis_1e-16_ohm_m2": 31.3, "resistivity_times_mean_free_path_along_worst_axis_1e-16_ohm_m2": 33.4}, "ground_state": {"method": "r²SCAN", "program": "dft", "energy_above_hull_meV_per_atom": 66, "magnetic_order": "antiferromagnetic"}, "notes_on_the_results": {"notes": ["The plasma frequency is 1.71 eV in the ab plane and 1.61 along c, with a root mean square of 1.67. On their own k-mesh, these sums have 0.54 states per eV and atom at the Fermi level.", "The resistivity times λ is 31.3 × 10⁻¹⁶ Ω m² in the ab plane and 33.4 along c, with a harmonic mean of 31.9.", "The remaining notes are on the crystal's structure and ground state.", "The crystal lies 66 meV per atom above another structure of this formula, one from Alexandria in space group Imma.", "A non-collinear magnetic order, of which none was calculated, is likely to be lower.", "In its magnetic order, a distortion strains the crystal by up to 0.8% and shifts atoms by up to 0.04 Å, which is averaged out in the structure that is given."]}, "run_times": {"this_property": ["r²SCAN single point with band energies, 11 runs (18 atoms, 432 k-points, spin-polarised): from 1.7 min (bands at 86 k-points) to 4.8 min (bands at 397 k-points) on 16 vCPUs (Intel Xeon), summing to 39 min.", "BoltzTraP2, band interpolation and Boltzmann transport, 4 runs (18 atoms, 16 bands): from 4 s (86 irreducible k-points) to 14 s (1,587 irreducible k-points) on 4 vCPUs (Intel Xeon), summing to 27 s.", "Together these used 10 vCPU-hours."]}}